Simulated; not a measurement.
{"formula": "SmRh2", "space_group": "Fd-3m", "property": "relaxed structure and ground state", "method": {"name": "vdW-DF2", "program": "VASP 6.6.1", "in_general": "The crystal is relaxed with density functional theory in VASP, a plane-wave PAW code, using vdW-DF2, a nonlocal van der Waals functional, with spin. DFT starts from a learned potential's guess (PET-MAD or PET-OMat) where that lies near the starting structure, and from the starting structure too where the guess goes far. A few collinear magnetic orders are tried wherever a moment survives, and the relaxation keeps the starting symmetry unless such an order lowers it. All this is at 0 K, for perfectly ordered crystals, without zero-point energy, spin–orbit coupling or a Hubbard U. VASP gives the energies, forces and stresses, and our own optimiser moves the atoms and the cell, with the stress corrected for the finite cutoff.", "caveats": ["Holding 4f in the core can leave false steps in formation energy against La and Lu, which keep it in the valence. We haven't measured them in vdW-DF2. A frozen 4f shell overstates the lanthanides' contraction. In our r²SCAN tests against measured cells, insulators' volumes were typically 2% too large with Pr or Nd and 1 to 2% too small with Dy to Tm, against 0.5% too large with Y, La or Lu.", "Our PAW files hold the 4f electrons of Sm in the core, as those of a trivalent ion, so its 4f moments and levels are left out unless a method treats that shell by name."]}, "notes": ["Sm is calculated as trivalent, with its 4f electrons held in the core, so their moment and levels are left out.", "Holding 4f in the core can leave false steps in formation energy against La and Lu, which keep it in the valence. We haven't measured them in vdW-DF2. A frozen 4f shell overstates the lanthanides' contraction. In our r²SCAN tests against measured cells, insulators' volumes were typically 2% too large with Pr or Nd and 1 to 2% too small with Dy to Tm, against 0.5% too large with Y, La or Lu."], "values": {"volume_Å3_per_atom": 19.93, "density_g_per_cm3": 9.89, "formation_energy_eV_per_atom": -0.75, "band_gap_eV": 0.0, "magnetic_order_without_4f_moments": "none"}, "structure": {"origin_choice": 2, "cell": {"a": 7.821}, "sites": [["Sm", "8a", 0.125, 0.125, 0.125], ["Rh", "16d", 0.5, 0.5, 0.5]], "relaxed_in": "vdW-DF2", "starting_structure": "a measured one from the Crystallography Open Database", "before_relaxation": {"space_group": "Fd-3m", "origin_choice": 2, "cell": {"a": 7.54}, "sites": [["Sm", "8a", 0.125, 0.125, 0.125], ["Rh", "16d", 0.5, 0.5, 0.5]]}}, "measured": ["Measured at an unlisted temperature: a = 7.540 Å (Zeitschrift für Metallkunde 64, 197, 1973; COD 1538084). The relaxed volume is 11.6% larger."], "notes_on_the_results": {"notes": ["Relaxed SmRh₂: space group Fd-3m, 6 atoms in the primitive cell, 19.93 Å³ per atom, 9.89 g/cm³", "Neighbours: Sm has 12 Rh at 3.24 Å and 4 Sm at 3.39 Å. Rh has 6 Rh at 2.77 Å and 6 Sm at 3.24 Å [icosahedron].", "Formation energy: −0.750 eV per atom, from rhombohedral Sm (space group R-3m) and fcc Rh (space group Fm-3m).", "Magnetism: no moments. No lower state came from starting with parallel spins. Sm's 4f moment is left out, since its 4f electrons are held in the core.", "Band gap (vdW-DF2): none, so it is a metal. The density of states at the Fermi level, averaged over about 0.1 eV, is 0.56 per eV per atom."]}, "run_times": {"this_calculation": ["The learned potential PET-OMat, first guess at the structure, which DFT may not use (6 atoms): 7 s on 4 vCPUs (AMD EPYC).", "VASP, vdW-DF2 single point, 4 runs (6 atoms): from 28 s (6×6×6 k-mesh, light settings) to 82 s (4×4×4 k-mesh, spin-polarised, light settings) on 16 vCPUs, summing to 3.4 min.", "The learned potential PET-OMat, finite-difference Hessian to precondition DFT's relaxation (6 atoms): 6 s on 4 vCPUs (AMD EPYC).", "VASP, vdW-DF2 relaxation (6 atoms, 6×6×6 k-mesh, 3 steps): 86 s on 16 vCPUs (AMD EPYC).", "VASP, vdW-DF2 single point with band energies (6 atoms, 7×7×7 k-mesh, bands at 45 k-points): 55 s on 16 vCPUs (AMD EPYC).", "Together these used 92 vCPU-minutes."]}}